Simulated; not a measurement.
{"property": "core-level binding energies and their shifts (XPS)", "surface": "hydroxylated anatase TiO₂(001), with 4.7 terminal OH per nm²", "species": "What this step leaves on the surface.", "step": "First ligand exchange, on hydroxylated anatase TiO₂(001), with 4.7 terminal OH per nm²: MgCp₂ binds at O–H and loses Cp as CpH", "equation": "O–H* + MgCp₂ → O–Mg(C₅H₅)* + CpH", "notation": "A star marks what is bound to the surface. Cp is cyclopentadienyl.", "molecules": ["MgCp₂, bis(cyclopentadienyl)magnesium", "CpH, cyclopentadiene"], "structure_from": "r²SCAN+rVV10 in our DFT code relaxed it, after a search with a learned potential. In that functional the step's energy is -1.18 eV, where a negative one is downhill. That doesn't show that the step occurs, and the product may have lower forms.", "series": ["Core levels after a step on several surfaces: MgCp₂ binds at X–H and loses Cp as CpH, changing the surface"], "slab": "The slab was cut from the bulk crystal, with 4 trilayers, of which the lowest 2 are held. Split water has opened every third row of its Ti–O–Ti bridges, at places that were sought with the learned potential PET-MAD and ranked in r²SCAN+rVV10. Its back has the same ending, which is held too. Here its cell has 78 O, 36 Ti, 16 H, Mg and 5 C in all, on 1.28 nm², which makes 0.78 of the added species per nm². The spacing of the opened rows is this cell's, and the slab leaves out the real clean face's reconstruction. One OH in six gives no hydrogen bond.", "definition": "A binding energy is the energy that takes one electron out of that atom's core shell, with the other electrons relaxed and the nuclei held, as in the main line of an X-ray photoelectron spectrum (XPS). It counts from the clean face's vacuum level, with the substrate's own lines held where they are on the clean face, as spectra are aligned in practice. A measured spectrum counts from the sample's Fermi level, and so lies several eV lower, so it's the distances between the lines here, the substrate's included, that compare with one. A shift is this line less the other, so that a positive one is a higher binding energy. Its initial-state part is the change in the depth of the shell's Kohn–Sham level without a hole, and its final-state part is the rest, which is negative where the hole is better screened. Satellites, multiplets and vibrations are left out.", "method": "Plane-wave PAW DFT in VASP 6.6.1, in r²SCAN, HSE06 and PBEsol, all on that one structure, with a cutoff of 450 eV, real-space projectors, Gaussian smearing of 0.05 eV, a shifted 2×2 mesh, and the Coulomb kernel cut off across the vacuum. The PAW files are O, Ti_sv, H, Mg_GW and C. Each energy is the difference of two self-consistent total energies, with and without the hole (ΔSCF). The hole is spherical and has no spin, and the rest of the core is frozen. The runs have no spin. The electron leaves the slab. Our own classical correction turns the thin slab, with a hole in every cell, into a thick solid with one hole. It treats the hole as a charge in a layered dielectric (after Komsa and Pasquarello, Phys. Rev. Lett. 110, 095505, 2013), whose permittivity is the slab's own answer to a field in r²SCAN. With a hole the bands' fillings are held, with few or no empty bands, so VASP's warnings of too few bands and of their order are expected. The energy is minimised until a step gains under 3 meV, or for at most 16 steps (twice, if those still gain over 30), in PBEsol from the ground state's orbitals, and then in each other functional from the last one's. That aims at the state which grows out of the ground state, though where the hole pulls an empty level down, electrons can drift into it. HSE06 took one point of that mesh, plus r²SCAN's change from there to the whole mesh. Charges are Bader's, from critic2, and count the hole's own. They're only a rough guide to a shift, since a hole makes its atom's basin swell, and the border between two atoms of one element moves easily. So a species' gain of Bader electrons overstates what the hole draws from the slab, most of all where its atom is bonded to the surface. A bond here is a distance within about 0.4 Å of the sum of two covalent radii.", "scale": "The calculation gives only differences, so each functional is made to match one measured line of each element, which no shift depends on: Mg 2p3/2 at 49.5 eV from the Fermi level in magnesium (as given by the X-Ray Data Booklet), with HSE06 made to match r²SCAN on MgCp2 gas instead; C 1s at 290.84 eV in CH4 gas (as given by Wang and Chong, 2025); O 1s at 539.9 eV in H2O gas (as given by Ozaki et al., 2016); Ti 2p3/2 at 453.8 eV from the Fermi level in titanium (as given by the X-Ray Data Booklet), with HSE06 made to match r²SCAN on TiCl4 gas instead. ", "known_errors": "Our lab check was on OH, water and small molecules on oxides, half of them on TiO₂. r²SCAN missed 14 measured shifts between two lines of one element in one sample by 0.30 eV on average, or 11% of their mean size (HSE06 by 0.31 eV and PBEsol by 0.29 eV), and by 1.1 at most, and had the right sign in 14 of the 14 of 0.2 eV or more. It missed 4 distances between lines of unlike elements by 0.34 eV on average, or 0.16% (HSE06 by 0.26 eV and PBEsol by 0.53 eV), and by 0.5 at most. That met our own marks. It had no case like this one, with such a species on this sort of substrate, so these values' errors may be larger. The scale of Mg and Ti is set in a metallic crystal, and carries over to other materials less well. On such scales r²SCAN's binding energies of gases were off from measurements by -0.1 to +0.1 eV for Sn, -1.2 to -0.3 eV for Ti, -1.1 to -0.3 eV for Cr, +0.3 to +0.4 eV for Fe and +0.2 to +0.9 eV for Co (at most 0.3%), and no other element was tested. A distance between such a line and another element's has that error too, and shifts between like compounds should be surer. On the molecules by which we chose the PAW files, r²SCAN's shifts differed on average from those of all-electron PySCF, whose whole core relaxes, by 0.29 eV for Mg (12%; 4 molecules; 0.07 eV in the final-state part alone), 0.05 eV for C (1%; 10 molecules; 0.03 eV in the final-state part alone), 0.03 eV for O (2%; 8 molecules; 0.05 eV in the final-state part alone) and 0.09 eV for Ti (3%; 3 molecules; 0.10 eV in the final-state part alone). In tests on a few insulators and semiconductors, a line moved by 0.03 eV on average and 0.16 at most with the holes twice as far apart, at the same coverage (21 holes, in PBEsol); by 0.03 eV on average and 0.10 at most with a thicker slab (9 holes, in PBEsol); by 0.01 eV on average and 0.08 at most with a finer k-mesh (15 holes, in PBEsol); by 0.03 eV on average and 0.13 at most with a cutoff of 600 eV and exact projectors (9 holes, in r²SCAN). Between our thin slabs of one compound, the distance of the substrate's own lines from each other varies by up to about 0.4 eV (0.7 in SrTiO₃). No shift of a surface species from a free molecule was checked against measurements, and such a one also has the error of the face's vacuum level. The lines are for this coverage, and include the field of the species in the other cells. In three PBEsol tests outside metals, a quarter of the coverage moved a line by 0.14 to 0.37 eV, or 14 to 27% of the species' change to the vacuum level. A line also depends on its structure: bonds 0.02 Å shorter moved one molecule's Hf 4f by 0.22 eV.", "substrate": {"about": "Its own lines are of a hole on one atom near the clean slab's middle, which is only 5 Å under its outermost atoms, moved by their initial-state shifts to the mean of that element's atoms there.", "binding_energy_eV": {"Ti 2p3/2": {"r²SCAN": 463.5, "HSE06": 463.84, "PBEsol": 463.03}, "O 1s": {"r²SCAN": 535.65, "HSE06": 535.76, "PBEsol": 535.69}}, "standard_deviation_of_those_atoms'_levels_in_r²SCAN_eV": {"Ti": 0.06, "O": 0.12}, "electronic_permittivity_in_the_slab's_middle_in_r²SCAN": 5.7, "change_of_the_vacuum_level_from_the_clean_face's_in_r²SCAN_eV": 0.38}, "lines": [{"line": "Mg 2p3/2", "atom": "Mg1", "which_is": "Mg in C5H5Mg, bonded to 5 C, and to 3 O of the surface", "atoms_like_it_with_itself": 1, "bond_lengths_ang": {"C": [2.34, 2.36, 2.39, 2.42, 2.44], "surface O": [1.96, 2.11, 2.17]}, "height_over_the_clean_face's_outermost_heavy_atom_ang": 0.8, "binding_energy_eV": {"r²SCAN": 55.53, "HSE06": 55.64, "PBEsol": 55.34}, "shifts": [{"from": "free MgCp2's Mg bonded to 10 C", "eV": {"r²SCAN": -1.13, "HSE06": -1.02, "PBEsol": -1.16}, "initial-state_part_in_r²SCAN_eV": -0.2, "final-state_part_in_r²SCAN_eV": -0.93}], "in_r²SCAN": {"bader_charge_without_and_with_the_hole_e": [1.69, 2.25], "species'_gain_of_bader_electrons_with_the_hole": 0.21, "correction_for_the_hole's_images_already_included_eV": 2.81}}, {"line": "C 1s", "atom": "C2", "which_is": "C in C5H5Mg, bonded to H, 2 C and Mg", "atoms_like_it_with_itself": 5, "bond_lengths_ang": {"H": [1.08], "C": [1.41, 1.42], "Mg": [2.36]}, "height_over_the_clean_face's_outermost_heavy_atom_ang": 2.7, "binding_energy_eV": {"r²SCAN": 288.68, "HSE06": 288.74, "PBEsol": 288.79}, "shifts": [{"from": "free MgCp2's C bonded to H, 2 C and Mg", "eV": {"r²SCAN": -1.29, "HSE06": -1.27, "PBEsol": -1.29}, "initial-state_part_in_r²SCAN_eV": -0.34, "final-state_part_in_r²SCAN_eV": -0.95}], "in_r²SCAN": {"bader_charge_without_and_with_the_hole_e": [-0.17, -1.3], "species'_gain_of_bader_electrons_with_the_hole": 0.09, "range_of_the_like_atoms'_initial-state_shifts_from_this_one_eV": [-0.05, 0.04], "correction_for_the_hole's_images_already_included_eV": 3.07}}, {"line": "O 1s", "atom": "O3", "which_is": "surface O bonded to H and Ti, and to Mg of the species", "atoms_like_it_with_itself": 2, "bond_lengths_ang": {"H": [1.01], "Ti": [1.85], "species Mg": [2.17]}, "hydrogen_bonds": ["donated to O, 1.55 Å from the H"], "height_over_the_clean_face's_outermost_heavy_atom_ang": -0.3, "binding_energy_eV": {"r²SCAN": 536.52, "HSE06": 536.55, "PBEsol": 536.47}, "shifts": [{"from": "the substrate's own line", "eV": {"r²SCAN": 0.86, "HSE06": 0.79, "PBEsol": 0.79}, "initial-state_part_in_r²SCAN_eV": -0.16, "final-state_part_in_r²SCAN_eV": 1.02}], "in_r²SCAN": {"bader_charge_without_and_with_the_hole_e": [-1.32, -0.82], "range_of_the_like_atoms'_initial-state_shifts_from_this_one_eV": [0.0, 0.28], "correction_for_the_hole's_images_already_included_eV": 2.52}}, {"line": "O 1s", "atom": "O4", "which_is": "surface O bonded to Ti, and to Mg of the species", "atoms_like_it_with_itself": 1, "bond_lengths_ang": {"Ti": [1.68], "species Mg": [1.96]}, "height_over_the_clean_face's_outermost_heavy_atom_ang": -0.3, "binding_energy_eV": {"r²SCAN": 535.1, "HSE06": 535.12, "PBEsol": 535.19}, "shifts": [{"from": "the substrate's own line", "eV": {"r²SCAN": -0.55, "HSE06": -0.63, "PBEsol": -0.49}, "initial-state_part_in_r²SCAN_eV": -1.01, "final-state_part_in_r²SCAN_eV": 0.46}], "in_r²SCAN": {"bader_charge_without_and_with_the_hole_e": [-1.11, -0.69], "correction_for_the_hole's_images_already_included_eV": 2.5}}], "agreement_of_the_functionals": {"shifts_whose_sign_they_agree_on": 4, "shifts_whose_sign_they_disagree_on": 0, "their_mean_span": "0.10 eV, or 10% of the shifts' mean size"}, "clean_face's_top_atoms'_binding_energies_in_r²SCAN_eV": ["O bonded to H and Ti, 0.1 Å deep: 536.17", "O bonded to H and Ti, 0.1 Å deep: 536.97", "O bonded to 2 Ti, 0.9 Å deep: 535.73", "O bonded to 3 Ti, 1.9 Å deep: 535.79", "O bonded to 3 Ti, 3.5 Å deep: 535.63"], "structure": {"about": "In Å, with z along the outward normal. The atoms with lines are numbered, and the rest of the species and the slab's nearest atoms follow.", "cell_ang": [[11.325, 0.0, 0.0], [0.0, 11.325, 0.0], [0.0, 0.0, 25.0]], "atoms": ["Mg1 0.00 0.00 0.00", "C2 1.38 0.09 1.91", "O3 1.78 -0.57 -1.11", "O4 -1.35 -0.91 -1.09", "C 0.52 1.20 2.03", "C -0.80 0.71 2.19", "C -0.75 -0.70 2.16", "C 0.60 -1.09 1.98", "H 0.82 2.24 2.03", "H -1.69 1.31 2.35", "H -1.60 -1.37 2.25", "H 0.97 -2.10 1.94", "H 2.46 0.13 1.79", "H 2.34 0.25 -0.97", "Ti -1.41 -2.02 -2.35", "Ti 2.32 -1.83 -2.35", "O -1.00 1.73 -0.69", "H -1.20 2.19 0.14", "O 2.86 1.71 -0.92", "H -3.89 -0.75 -0.66", "O 0.48 -1.98 -2.89", "O -3.30 -1.88 -2.85", "O -1.41 -3.72 -1.59", "O 2.44 -3.52 -1.70", "O 4.26 -1.53 -2.69", "H 3.81 1.72 -0.67", "O -1.40 -1.42 -4.36", "O 2.39 -1.44 -4.28", "O -4.81 -0.76 -0.95"]}, "run_times": ["the ground state of a slab in VASP, in PBEsol and then r²SCAN, with its answer to a field (136 atoms): 1,218 s on 16 vCPUs (AMD EPYC).", "the ground state of a slab in VASP, in PBEsol and then r²SCAN and then HSE06 (136 atoms): 2,718 s on 16 vCPUs (AMD EPYC).", "a core hole of a slab in VASP, in PBEsol and then r²SCAN, 4 runs (136 atoms): 776 to 1,100 s each on 16 vCPUs (AMD EPYC, Intel Xeon).", "a core hole of a slab in VASP, in PBEsol and then r²SCAN and then HSE06, 4 runs (136 atoms): 2,748 to 3,277 s each on 16 vCPUs (AMD EPYC)."]}